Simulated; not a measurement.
{"formula": "TbNiSi2", "space_group": "Cmcm", "property": "electric field gradients and quadrupole couplings", "method": {"name": "r²SCAN", "program": "our DFT code", "known_error": "In our tests on 74 crystals, 83 quadrupole couplings of various elements lay typically 10% from the measured ones, and within 25% four times in five, though small ones can be far off."}, "notes": ["The gradients are for atoms at rest. Vzz is the tensor's principal value of largest size. A coupling is the size of eQVzz/h, for the isotope's tabulated quadrupole moment Q (Stone, IAEA, INDC(NDS)-0833, 2021). A site's number counts its element's sites in the structure's order.", "The gradient at Ni is less sure than the known error says. In our repeats of gradients over 0.3 × 10²¹ V/m² that passed our other checks, our DFT code's and VASP's sizes differed by over a quarter at 17 of 48 sites of Ni and 12 of 44 of Ir, against 4% of all others.", "In our tests on five metals of lanthanides with 4f in the core, each relaxed in both codes, our DFT code's and VASP's gradients at atoms other than the lanthanide and Pt differed by up to a quarter, and small ones and their asymmetries by more.", "Any hyperfine field from the 4f moments of Tb is left out.", "The remaining notes are on the crystal's structure and ground state.", "Tb is calculated as trivalent, with its 4f electrons held in the core, so their moment and levels are left out. Its PAW file is pslibrary's, regenerated with an added f projector that was set by agreement with VASP."], "caution": "Some of these results are doubtful; see the notes after them.", "structure": {"cell": {"a": 3.998, "b": 16.308, "c": 3.968}, "sites": [["Tb", "4c", 0, 0.1064, 0.25], ["Ni", "4c", 0, 0.3215, 0.25], ["Si", "4c", 0, 0.4597, 0.25], ["Si", "4c", 0, 0.7498, 0.25]], "relaxed_in": "r²SCAN", "starting_structure": "a measured one from the Crystallography Open Database"}, "values": {"sites": {"Tb": {"Vzz_1e21_V_per_m2": null}, "Ni": {"Vzz_1e21_V_per_m2": -0.58, "asymmetry": 0.41, "Vzz_axis": "along c", "isotope": "61Ni", "quadrupole_coupling_size_MHz": 2.26, "highest_NQR_line_MHz": 1.16}, "Si1": {"Vzz_1e21_V_per_m2": 2.24, "asymmetry": 0.62}, "Si2": {"Vzz_1e21_V_per_m2": -3.61, "asymmetry": 0.18}}}, "ground_state": {"method": "r²SCAN", "program": "our DFT code", "energy_above_hull_meV_per_atom": 0, "magnetic_order_without_4f_moments": "none"}, "notes_on_the_results": {"notes": ["In 10²¹ V/m², Vzz comes out as +6.7 (asymmetry 0.28) at Tb. That isn't given as a value, since the 4f electrons are frozen as a round shell, which leaves out their own gradient.", "By Löwdin's projections, Ni's d orbitals hold 8.89 electrons, and dxy + dx²−y² − (dxz + dyz)/2 − dz² is −0.01, with z along the axis of Vzz. These counts move charge from anions to cations, so they compare only between sites with like neighbours, and to about 0.03 electron. A positive imbalance makes Vzz more positive, but uneven p orbitals, which aren't counted, often outweigh it.", "At Si1 and Si2, a coarser mesh of k-points may change the gradient by up to a quarter, or by 0.04 × 10²¹ V/m² where it is small."]}, "run_times": {"this_property": ["Our DFT code, r²SCAN single point with electric field gradients, 2 runs (8 atoms): 12 s (1,440 k-points) and 20 s (3,000 k-points) on 16 vCPUs (AMD EPYC).", "Our DFT code, r²SCAN single point (8 atoms, 720 k-points): 34 s on 4 vCPUs (AMD EPYC).", "Together these used 11 vCPU-minutes."]}}